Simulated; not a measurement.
{"formula": "C15H15CuN2O6P", "space_group": "P-1", "property": "magnetic ground state among collinear orders", "method": {"name": "r²SCAN+rVV10", "program": "dft", "known_error": "On insulators without a U in our tests, it told rightly whether a magnet has a net moment or is an antiferromagnet in 124 of 135, missed measured ordered moments by 0.4 μB on average, and gave an order to 9 of 22 that really have none. Its competing phases and elements may have used any of our builds. Put on one zero, their energies agreed within 0.13 meV per atom in nine of ten, but about one magnetic run in fifty ended in another state."}, "notes": ["The moments are spins alone, and a site's is that within a sphere whose radius is about 0.4 of its atom's shortest bond.", "A label such as N1 counts that element's sites, in the structure's order.", "r²SCAN binds monovalent Cu in oxides too weakly against divalent Cu and the metal, by about 0.1 eV for each Cu atom in our test against measurement. So it makes Cu₂O unstable against CuO and Cu, though the real one is stable.", "Without a U, the gap in r²SCAN+rVV10 of a compound with moments on an open d shell can be several times too narrow."], "caution": "Some of these results are doubtful; see the notes after them.", "values": {"magnetic_order": "ferromagnetic", "kind_of_order_is_decided_in_this_method": false, "net_moment_μB_per_formula_unit": 1.0, "magnetisation_T": 0.031, "site_moments_μB": {"N1": 0.05, "N2": 0.05, "Cu": 0.68, "O2": 0.05, "O5": 0.06}, "list_of_orders": [{"order": "spins opposed in none of the Cu–Cu pairs at 5.63 Å, all at 6.77 Å, none at 7.68 Å and all at 8.06 Å", "energy_meV_per_magnetic_atom": 0.0}, {"order": "parallel spins", "energy_meV_per_magnetic_atom": 0}, {"order": "spins opposed in none of the Cu–Cu pairs at 5.63 Å, all at 6.77 Å, all at 7.68 Å and all at 8.06 Å", "energy_meV_per_magnetic_atom": 0.0}, {"order": "spins opposed in none of the Cu–Cu pairs at 5.63 Å, none at 6.77 Å, none at 7.68 Å and all at 8.06 Å", "energy_meV_per_magnetic_atom": 0.0}, {"order": "spins opposed in all of the Cu–Cu pairs at 5.63 Å, none at 6.77 Å, all at 7.68 Å and all at 8.06 Å", "energy_meV_per_magnetic_atom": 0.1}]}, "structure": {"cell": {"a": 7.68, "b": 10.224, "c": 11.447, "alpha": 111.61, "beta": 95.01, "gamma": 109.78}, "sites": [["N", "2i", 0.0732, 0.0685, 0.3264], ["N", "2i", 0.1537, 0.3646, 0.413], ["H", "2i", 0.0739, 0.1519, 0.8135], ["H", "2i", 0.0583, 0.7297, 0.3046], ["H", "2i", 0.1121, 0.5402, 0.3876], ["H", "2i", 0.1913, 0.1168, 0.0464], ["H", "2i", 0.1317, 0.4521, 0.9464], ["H", "2i", 0.1833, 0.277, 0.0952], ["H", "2i", 0.2415, 0.8914, 0.0796], ["H", "2i", 0.2953, 0.9005, 0.5218], ["H", "2i", 0.2681, 0.7564, 0.1323], ["H", "2i", 0.3306, 0.7423, 0.605], ["H", "2i", 0.4443, 0.5528, 0.2228], ["H", "2i", 0.4741, 0.8467, 0.9376], ["H", "2i", 0.4821, 0.1685, 0.6938], ["H", "2i", 0.4989, 0.6645, 0.7441], ["H", "2i", 0.4888, 0.2724, 0.9961], ["Cu", "2i", 0.0132, 0.8116, 0.7525], ["C", "2i", 0.0273, 0.9186, 0.28], ["C", "2i", 0.1047, 0.8534, 0.3476], ["C", "2i", 0.1875, 0.5123, 0.4532], ["C", "2i", 0.1998, 0.1611, 0.4424], ["C", "2i", 0.2342, 0.9467, 0.4657], ["C", "2i", 0.2414, 0.3207, 0.49], ["C", "2i", 0.2864, 0.1064, 0.5166], ["C", "2i", 0.2758, 0.7903, 0.052], ["C", "2i", 0.3099, 0.6232, 0.5727], ["C", "2i", 0.368, 0.4244, 0.6114], ["C", "2i", 0.3697, 0.0364, 0.8654], ["C", "2i", 0.4008, 0.58, 0.652], ["C", "2i", 0.4173, 0.2138, 0.6386], ["C", "2i", 0.4558, 0.3665, 0.6845], ["C", "2i", 0.4725, 0.8263, 0.0249], ["P", "2i", 0.0934, 0.6375, 0.9126], ["O", "2i", 0.0987, 0.3946, 0.0523], ["O", "2i", 0.1038, 0.6757, 0.7969], ["O", "2i", 0.1474, 0.494, 0.8781], ["O", "2i", 0.2026, 0.2037, 0.1259], ["O", "2i", 0.206, 0.9953, 0.8939], ["O", "2i", 0.3973, 0.9719, 0.7585]], "relaxed_in": "r²SCAN+rVV10", "starting_structure": "a measured one from the Crystallography Open Database"}, "ground_state": {"method": "r²SCAN+rVV10", "program": "dft", "energy_above_hull_meV_per_atom": 185}, "notes_on_the_results": {"notes": ["By their coarse meshes of k-points, the list's energies can be several meV off.", "The lowest orders that were compared lie within 1 meV per magnetic atom of each other, so in this method the crystal would order only below about 10 K, if at all, unless other pairs of spins couple more strongly.", "Its volume ends 5% smaller than in the measured structure from which it began. The calculation leaves out thermal and zero-point expansion.", "The magnetic order is undecided, since the lowest states are too close to rank with confidence. One of them has opposed spins and no net moment, and the values are for another.", "This is the lowest state found from 17 collinear starts. The list's distances and energies, per Cu, are from rougher runs with fewer k-points, on the structure relaxed from parallel spins. The list leaves out further states, from 0.0 up."]}}